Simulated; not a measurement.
{"formula": "CuCl", "space_group": "F-43m", "property": "effective masses", "method": {"name": "r²SCAN without spin–orbit coupling or phonons, as the bare bands' conductivity masses, averaged over each edge's carriers at 300 K", "program": "The DFT code and BoltzTraP2 26.3.1"}, "notes": ["The distance to the next band is the least at one k-point, among the states within 0.1 eV of the edge.", "Spin–orbit coupling splits a degenerate valence top, and in our tests on nine cubic crystals made the holes' density-of-states mass 1.8 times lighter.", "The remaining notes are on the crystal's structure and ground state.", "Another structure of this formula, one from Alexandria in space group I4/m, lies 24 meV per atom below the crystal.", "A real form can lie above another if it is made at high pressure or temperature. DFT can also misrank two forms, as r²SCAN puts rutile above anatase, and hcp Co above bcc.", "r²SCAN binds monovalent Cu in halides too weakly against divalent Cu and the metal, by 0.3 to 0.5 eV for each Cu atom in our tests against measurement. So it makes the real CuCl, CuBr and CuI unstable, and halides with less Cu too stable.", "r²SCAN puts Cu's and Ag's filled d levels too high, so such a compound's gap is typically 1 to 2 eV too narrow, and can close."], "caution": "Some of these results are doubtful; see the notes after them.", "values": {"electron_mass_mₑ": 0.29, "electron_density_of_states_mass_mₑ": 0.28, "effective_density_of_conduction_states_at_300_K_per_cm3": 3.8e+18, "conduction_bottom_at": "Γ", "distance_to_the_next_conduction_band_eV": "over 5", "hole_mass_mₑ": 1.7, "hole_density_of_states_mass_mₑ": 4.6, "effective_density_of_valence_states_at_300_K_per_cm3": 2.5e+20, "valence_top_at": "Γ", "distance_to_the_next_valence_band_eV": 0.0}, "measured": ["The measured electron mass is 0.5 mₑ (quoted by Ahn and Park, Scientific Reports, 2016).", "The measured hole mass is 2 mₑ, for the topmost (Γ₇) valence band (quoted by Kudlacik et al., arXiv:2412.02445, 2024).", "A mass that is measured cold, with few carriers, is for the band's edge, and in a polar crystal is raised by phonons, unless it has been corrected for that. A light band usually flattens away from its edge, so a mean over warm carriers is somewhat heavier.", "Measured: electron mass 0.43 m_e.", "Measured: electron mass 0.43 m_e (experimental value from a literature table).", "Measured: electron mass 0.5 m_e (quoted handbook value).", "Measured: hole mass 2.01 m_e (from emission band temperature shift, exciton-electron collision emission).", "Measured: hole mass 2 m_e (from emission band temperature shift, exciton-electron collision emission).", "Measured: hole mass 2 m_e."], "structure": {"cell": {"a": 5.357}, "sites": [["Cu", "4a", 0, 0, 0], ["Cl", "4c", 0.25, 0.25, 0.25]], "relaxed_in": "r²SCAN", "starting_structure": "a measured one from the Crystallography Open Database"}, "ground_state": {"method": "r²SCAN", "program": "dft", "energy_above_hull_meV_per_atom": 53, "magnetic_order": "none"}, "notes_on_the_results": {"notes": ["Electrons, whose edge lies at Γ: 0.29 mₑ in all directions. Their density-of-states mass, with all bands and valleys, is 0.28 mₑ. At the edge's own wavevector, the next band lies 6.13 eV higher. Among the states within 0.1 eV of the edge, that vertical distance falls to about 5.95 eV.", "Three bands meet at the valence top, to within 5 meV.", "The gap of these bands, 0.97 eV, is well under HSE06's with spin–orbit coupling, 2.34, so a light band's mass is probably too light."], "on_the_method": {"known_error": "These bands' gap is far from HSE06's, which our tests don't cover, and a light band's mass can then be off by a factor of two or more."}}, "run_times": {"this_property": ["r²SCAN single point with band energies, 6 runs (2 atoms, 8×8×8 k-mesh): from 5 s (bands at 56 k-points) to 6 s (bands at 320 k-points) on 4 vCPUs (AMD EPYC), summing to 33 s.", "BoltzTraP2, band interpolation and Boltzmann transport (2 atoms, 4 bands, 279 irreducible k-points): 38 s on 4 vCPUs (AMD EPYC).", "Together these used 4.7 vCPU-minutes."]}}